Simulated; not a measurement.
{"formula": "Sc2Rh4Ir2B", "space_group": "I4/mmm", "property": "optical response and colour of a metal", "method": {"name": "r²SCAN", "program": "dft", "known_error": "In our tests on 21 metals, its reflectance near 633 nm missed the measured one by 4 percentage points in the median, but by 19 to 28 in copper, TiN and AuAl₂, and in an earlier test by 38 in VN."}, "notes": ["The spectrum is that of independent particles, without local fields or spin–orbit coupling. The free electrons' damping isn't calculated, but taken as 0.1 eV. The transitions between bands are smeared by 0.1 eV, and their lifetimes, which would smooth peaks and dips, are left out.", "A reflectance is a flat surface's at normal incidence, and the colour is that of its mirror reflection in daylight. They and ε are means over polarisations. The film is free-standing and has that mean ε, and the sunlight is AM1.5G. The sphere is far smaller than the wavelength, and a value for a range is a mean over photon energy. The dip is the lowest clear local minimum from 390 to 750 nm, and its place is only rough.", "The lowest plasmon is taken as the first energy at which ε₁ rises through zero with an ε₂ under 2, or under 5 if that zero is sharp. The strongest peak of energy loss can lie far higher. Over 8 eV ε₁ often grazes zero, so the plasmon can be many eV wide, and another zero could have counted. Its energy hasn't been tested against measurement."], "values": {"unscreened_plasma_energy_of_free_electrons_eV": 5.33, "least_unscreened_plasma_energy_over_polarisations_eV": 5.21, "polarisation_of_plasmon_and_onset": "none, as they are those of the mean ε", "lowest_plasmon_eV": 20.85, "interband_onset_eV": null, "reflectance_percent": {"450 nm": 56, "550 nm": 47, "633 nm": 48, "650 nm": 51}, "permittivity_at_633_nm": {"ε1": 1.2, "ε2": 15}, "dip_in_reflectance": {"wavelength_nm": 600, "reflectance_percent": 44}, "interband_ε2": {"0.5 eV": 54, "0.75 eV": 55, "1 eV": 43, "1.25 eV": 26, "1.5 eV": 21, "2 eV": 14, "3 eV": 17, "5 eV": 8.0}, "colour_CIELAB": {"L*": 75, "a*": -1, "b*": -7, "C*": 7}, "sunlight_absorbed_by_an_opaque_piece_percent": 40, "daylight_through_a_10_nm_film_percent": 23, "width_of_hyperbolic_range_eV": 0.0, "absorption_of_a_small_sphere_in_water_um2_per_um3": {"400 to 700 nm": 12, "700 to 1350 nm": 5.3}, "mean_interband_ε2_from_800_to_2500_nm": 40}, "structure": {"cell": {"a": 5.645, "c": 7.975}, "sites": [["Sc", "4d", 0, 0.5, 0.25], ["Rh", "8h", 0.259, 0.259, 0], ["Ir", "4e", 0, 0, 0.2583], ["B", "2a", 0, 0, 0]], "relaxed_in": "r²SCAN", "starting_structure": "a calculated one from the Alexandria database"}, "ground_state": {"method": "r²SCAN", "program": "dft", "energy_above_hull_meV_per_atom": 0, "magnetic_order": "none"}, "notes_on_the_results": {"notes": ["The free electrons' plasma energy is 5.33 eV (5.2 across c and 5.6 along c). The mean ε₁ first rises through zero at 1.92 eV, but with an ε₂ of 16 that is too damped to count as a plasmon. The lowest zero that is sharp, or has little loss, is the plasmon at 20.85 eV.", "Up to 8 eV, the mean ε₂ of the transitions between bands has local peaks of 29 at 2.5 eV and 24 at 3.3 eV. It is already over 1 at 0.3 eV, the lowest energy that is looked at, so no onset is given. A clear window, in which it stays under 1 just above the plasmon, is looked for only where the plasmon lies under 5 eV.", "At 633 nm, by axis, ε is 2.3 + 16i across c and −1.0 + 14i along c. Depending on the polarisation, it reflects 47% across c and 50% along c, a contrast of 2 points by the unrounded values.", "Between 0.5 and 5 eV, a small sphere of it in water absorbs with its most prominent peak at 1.96 eV, where its cross-section for each volume is 13 μm² per μm³ and ε is −1.0 + 14i for the polarisation that absorbs most. By 5 eV that cross-section has risen further, to 64. The sphere's plasmon needs ε₁ near −3.5 and a small ε₂.", "From 2.54 eV to 3.03 eV, ε₁ is negative for one polarisation and positive for another, and that is the widest of several such stretches. But to count as hyperbolic it has to be larger in size than ε₂ in both, and no such range is 0.05 eV wide. Within that stretch it comes nearest at 2.72 eV, where ε is −6.1 + 22i across c and 5.5 + 18i along c."]}, "run_times": {"this_property": ["r²SCAN single point with independent-particle optics (9 atoms, 8×8×8 k-mesh, 146 bands, k·p interpolation between the k-points): 92 s on 4 vCPUs (AMD EPYC)."]}}